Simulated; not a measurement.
{"formula": "NpSbTe4", "space_group": "C2/m", "property": "one free layer's structure and bands, and the energy to peel it off the crystal", "method": {"name": "r²SCAN+rVV10", "program": "dft", "known_error": "Layers with moments or a Hubbard U are all but untested against measurement, and in our tests of r²SCAN+rVV10 on others its exfoliation energies lay within the wide scatter of measurements for three crystals and 35% under the one measurement for a fourth, and of gapless layers only graphene has been compared, whose work function it put 0.3 eV too low."}, "notes": ["The layer's values leave out spin–orbit coupling.", "The free layer keeps the order of spins that it has within the crystal, and no other was tried.", "r²SCAN can give a metal moments that the real one lacks, so the layer's may be false, and so may the bands that it has with them.", "The shortest contact between the crystal's layers is Te–Te.", "The layer was relaxed with about 14 Å of vacuum between its images, keeping its symmetry, and wasn't tested for distortions or unstable vibrations. Its cell is converged to about 0.3% by its stress, with any steps made between relaxations in fixed cells.", "The space group and the ground state are the bulk crystal's, as are the sizes of the errors in the later notes, though their warnings about the method hold for the layer too.", "The remaining notes are on the crystal's structure and ground state.", "A partly filled 5f shell has several states in r²SCAN, and a calculation can end in one that is up to 0.1 eV per atom above the lowest, with another gap and another ranking of the magnetic orders. In our tests, r²SCAN's volumes for metals with moments on uranium, plutonium or americium ran from 6% too small to 15% too large.", "The ground state's moments on neptunium are the spins alone, without the orbital moments that spin–orbit coupling brings. The real moments on neptunium, and their order, may be quite different, and in many such metals they vanish.", "DFT can miss strong correlation in the 5f bands of neptunium, so the real states at the Fermi level may be quite different.", "r²SCAN+rVV10 can give a metal moments that are too large, or that the real one lacks, and can choose the wrong order."], "caution": "The crystal's structure or ground state is in some doubt; see the notes after the results.", "values": {"exfoliation_energy_meV_per_Å2": 18.5, "exfoliation_energy_meV_per_atom": 97, "layer_band_gap_eV": 0.0, "layer_states_at_fermi_level_per_eV_per_atom": null, "layer_work_function_eV": 5.59, "layer_magnetic_order": "antiferromagnetic", "layer_thickness_between_outermost_nuclei_Å": 3.54, "layer_strain_when_freed_percent": {"least": -0.5, "greatest": 0.5}, "layer_spacing_in_the_crystal_Å": 6.65, "shortest_contact_between_layers_Å": 3.84}, "structure": {"free_layer": {"layer_group_in_its_standard_setting": "p2/m11", "cell": {"a": 8.436, "b": 8.568, "gamma": 119.48}, "columns": ["element", "x", "y", "height_Å", "moment_within_its_sphere_μB"], "atoms": [["Np", 0.0, 0.0, 0.0, 3.26], ["Np", 0.5, 0.0, 0.0, -3.26], ["Sb", 0.0, 0.5, 0.0, 0.0], ["Sb", 0.5, 0.5, 0.0, 0.0], ["Te", 0.336, 0.1719, -1.771, 0.0], ["Te", 0.8359, 0.1719, -1.771, 0.0], ["Te", 0.3328, 0.6656, -1.76, 0.09], ["Te", 0.8328, 0.6656, -1.76, -0.09], ["Te", 0.1672, 0.3344, 1.76, -0.09], ["Te", 0.6672, 0.3344, 1.76, 0.09], ["Te", 0.1641, 0.8281, 1.771, 0.0], ["Te", 0.6641, 0.8281, 1.771, 0.0]], "relaxed_in": "r²SCAN+rVV10"}, "bulk_crystal": {"cell": {"a": 15.416, "b": 4.198, "c": 7.498, "beta": 120.34}, "sites": [["Np", "2a", 0, 0, 0], ["Sb", "2d", 0, 0.5, 0.5], ["Te", "4i", 0.136, 0, 0.8078], ["Te", "4i", 0.368, 0, 0.6918]], "relaxed_in": "r²SCAN+rVV10", "starting_structure": "a guess, made by putting other elements into a known structure and scaling its cell"}}, "ground_state": {"method": "r²SCAN+rVV10", "program": "dft", "energy_above_hull_meV_per_atom": 202, "magnetic_order": "antiferromagnetic"}, "notes_on_the_results": {"notes": ["No value is given for the layer's states at the Fermi level, since the states vary too steeply with energy there for an average to describe them.", "The cell given is the layer's magnetic one, with 2 times the area of its chemical cell.", "The free layer was relaxed, and its bands calculated, starting from the f orbitals that Np fills in the crystal. No f orbital's occupation in the relaxed layer differs from the crystal's by more than 0.06 electrons, once any turn of the ion's bonds is allowed for. Such a filling can distort the layer slightly from the symmetry that is given. Some of the runs have a Hubbard U of 10⁻⁶ eV, which only makes the DFT code report those occupations.", "The remaining notes are on the crystal's structure and ground state.", "Against the structure on which the magnetic orders were first compared, the lowest one's relaxation strains the crystal by up to 2.5%."]}, "run_times": {"this_property": ["r²SCAN+rVV10 single point, 6 runs (12 atoms, 490 k-points, spin-polarised): 4.6 to 13 min each on 32 vCPUs, summing to 59 min.", "r²SCAN+rVV10 single point, 5 runs (12 atoms, spin-polarised): from 2.2 min to 11 min (both of those: 49 k-points, cell with vacuum) on 16 vCPUs (Intel Xeon), summing to 35 min.", "r²SCAN+rVV10 relaxation in a fixed cell, 5 runs (12 atoms, 49 k-points, spin-polarised, cell with vacuum): from 5.0 min to 23 min (both of those: 3 steps) on 16 vCPUs (Intel Xeon), summing to 69 min.", "r²SCAN+rVV10 single point with band energies (12 atoms, 49 k-points, bands at 138 k-points, spin-polarised, cell with vacuum): 9.0 min on 16 vCPUs (Intel Xeon).", "Together these used 62 vCPU-hours."]}}